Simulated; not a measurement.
{"material": "V₃Rh on N-terminated diamond(111)", "family": "contacts to diamond", "design": {"semiconductor": "diamond", "face": "(111)", "contact": "V3Rh", "termination": "N"}, "name": "V₃Rh on N-terminated diamond(111)", "semiconductor": "diamond", "semiconductor_face": "(111)", "contact": "V3Rh", "contact_structure": "relaxed from COD 1538188", "contact_space_group": "Pm-3n", "spin": "none, so any magnetic order is left out", "terminating_element": "N", "segregated_element": null, "method": "Periodic cells of alternating semiconductor and contact, each with two interfaces and its own orientation of the contact, which takes the strain. The learned potential PET-MAD chose each cell's endings and arrangement. Our DFT code then relaxed all but the semiconductor's middle in r²SCAN (PAW, 480 eV). A barrier joins r²SCAN's Fermi level to the bulk's HSE06 band edges through the electrostatic potential in that middle, with spin–orbit coupling in the valence edge. It and the interface energy are means of the cell's two interfaces. The interface energy is against the bulk semiconductor and the strained contact, whose strain energy is the learned potential's, at the chemical potentials given, which are in the middle of any range that is left free, and against the pure element for any added atoms. That with no reservoir has each cell at the potentials that favour it least, of those that the two crystals allow. A relaxation has settled once its forces are under 0.12 eV/Å and the next step promises under 0.03 eV, or once they are under 0.35 eV/Å and two steps have gained under 0.03 eV.", "check_against_measurements": {"summary": "This method failed its comparison with measurements on such contacts. Against published hole barriers of 38 contacts on bare or terminated diamond, it was 0.62 eV off (root mean square), and 0.31 eV too high on average. The difference between two contacts or terminations was 0.66 eV off, which ties with the 0.67 eV of predicting none. Compounds and interface energies are unchecked. That comparison came before terminated faces were made to keep their order, and a rerun of most of those cases was no better. The calculated gap is 5.30 eV, against a measured 5.47 (as quoted by Baumann and Nemanich, Journal of Applied Physics 83, 2072, 1998). So these values are this method's, and aren't known to be a real contact's.", "properties": {}}, "notes": ["every interface is clean and at 0 K; the search lets the outer 3 to 4 Å of each crystal mix, which for a reactive metal can take up most or all of the contact, as that may be only 11 Å thick", "the search is short and can miss the lowest arrangement, and the barriers have no image lowering or band bending", "the k-mesh is shifted to leave out the zone's centre, so states at a band's very edge aren't sampled; a negative barrier means that the Fermi level lies in the band, and its size is rough", "VASP supplied the band edges' small steps from the k-mesh to the true extrema, and the spin–orbit shift", "each face has one terminating atom for each of its outer atoms, and the search favoured arrangements that keep that layer on it under the contact"], "electron_barrier_eV": 2.95, "hole_barrier_eV": 2.34, "hse06_band_gap_eV": 5.3, "interface_energy_J_per_m2": 4.28, "interface_energy_with_no_reservoir_J_per_m2": 4.43, "values_are": "means over the cells", "cells_without_a_result": 0, "barrier_standard_error_eV": 0.13, "barrier_standard_error_is": "from these cells' scatter", "chemical_potentials_against_the_elements_eV": {"C": 0.0, "V": -0.24, "Rh": -0.73}, "cells": [{"contact_face": "(111)", "contact_strains_percent": [-0.8, -0.8], "area_angstrom2": 38.4, "formula": "C140N14Rh8V27", "electron_barrier_eV": 2.83, "hole_barrier_eV": 2.47, "interface_energy_J_per_m2": 4.29, "k_mesh": [6, 6, 1], "largest_force_eV_per_angstrom": 0.199, "relaxation_settled": true, "thickest_mixed_layer_angstrom": 0.0, "contact_atoms": 35, "contact_atoms_over_3.6_angstrom_from_the_semiconductors": 28, "structure_from_the_learned_potential": {"lattice_angstrom": [[-1.259, 6.541, 0.0], [-5.035, -4.361, 0.0], [1.413, -0.81, 35.13]], "species": ["V", "V", "V", "Rh", "V", "V", "V", "Rh", "V", "V", "V", "N", "N", "N", "N", "N", "N", "N", "C", "C", "C", "C", "C", "C", "C", "C", "C", "C", "C", "C", "C", "C", "C", "C", "C", "C", "C", "C", "C", "C", "C", "C", "C", "C", "C", "C", "C", "C", "C", "C", "C", "C", "C", "C", "C", "C", "C", "C", "C", "C", "C", "C", "C", "C", "C", "C", "C", "C", "C", "C", "C", "C", "C", "C", "C", "C", "C", "C", "C", "C", "C", "C", "C", "C", "C", "C", "C", "C", "C", "C", "C", "C", "C", "C", "C", "C", "C", "C", "C", "C", "C", "C", "C", "C", "C", "C", "C", "C", "C", "C", "C", "C", "C", "C", "C", "C", "C", "C", "C", "C", "C", "C", "C", "C", "C", "C", "C", "C", "C", "C", "C", "C", "C", "C", "C", "C", "C", "C", "C", "C", "C", "C", "C", "C", "C", "C", "C", "C", "C", "C", "C", "C", "C", "C", "C", "C", "C", "C", "N", "N", "N", "N", "N", "N", "N", "V", "V", "V", "Rh", "V", "V", "V", "Rh", "V", "V", "V", "Rh", "V", "V", "V", "Rh", "V", "V", "V", "Rh", "V", "V", "V", "Rh"], "cartesian_positions_angstrom": [[-0.513, 0.637, -15.762], [-3.4, 0.09, -15.732], [-2.415, 2.831, -15.713], [-3.345, -2.477, -15.115], [-2.345, 5.3, -14.453], [-4.69, 1.544, -14.29], [-5.565, -1.08, -14.223], [-2.115, 1.128, -13.938], [-4.785, -3.317, -13.103], [-3.488, -0.873, -13.065], [-3.083, 3.45, -12.896], [-0.976, 2.666, -12.031], [-2.342, 5.046, -11.994], [-5.125, -0.525, -11.994], [-3.53, -2.425, -11.971], [-2.849, 0.572, -11.969], [-1.546, 6.149, -11.954], [-3.624, 1.78, -11.942], [-1.208, 2.255, -10.559], [-2.51, 4.475, -10.538], [-3.722, -2.231, -10.535], [-2.57, 0.111, -10.527], [-1.293, 6.48, -10.518], [-5.045, -0.066, -10.516], [-3.778, 2.13, -10.514], [-1.268, 0.762, -10.06], [-2.504, 2.937, -10.069], [-2.523, -1.41, -10.043], [-5.036, 2.871, -10.04], [-5.003, -1.472, -9.971], [-1.251, 5.068, -9.959], [-3.804, 0.728, -9.952], [-2.52, 2.927, -8.494], [-1.263, 0.741, -8.486], [-2.515, -1.432, -8.482], [-5.04, 2.892, -8.475], [-5.012, -1.47, -8.45], [-3.792, 0.723, -8.437], [-1.258, 5.068, -8.442], [-3.779, 3.642, -7.973], [-2.518, 1.463, -7.963], [-1.259, -0.721, -7.957], [-5.037, -2.915, -7.95], [-1.254, 3.615, -7.946], [-3.767, -0.727, -7.934], [-5.043, 1.449, -7.932], [-3.779, 3.631, -6.415], [-2.522, 1.452, -6.414], [-1.256, 3.628, -6.409], [-1.253, -0.729, -6.412], [-5.034, -2.912, -6.407], [-3.778, -0.728, -6.402], [-5.038, 1.449, -6.402], [-2.518, 4.355, -5.906], [-3.779, 2.178, -5.903], [-2.514, -0.008, -5.906], [-1.264, 2.176, -5.906], [-3.776, -2.181, -5.899], [-5.037, -0.002, -5.89], [-5.034, -4.362, -5.898], [-3.773, 2.179, -4.363], [-1.262, 2.175, -4.366], [-2.522, 4.362, -4.365], [-2.52, -0.003, -4.368], [-6.299, 2.181, -4.364], [-5.039, -0.003, -4.356], [-3.778, -2.186, -4.36], [-5.04, -1.458, -3.853], [-1.263, 5.089, -3.852], [-3.777, 0.724, -3.853], [-5.036, 2.902, -3.852], [-1.264, 0.724, -3.851], [-2.518, 2.909, -3.854], [-2.521, -1.455, -3.852], [-5.036, -1.454, -2.313], [-1.259, 5.088, -2.313], [-3.777, 0.727, -2.313], [-5.036, 2.907, -2.313], [-1.259, 0.727, -2.313], [-2.518, 2.907, -2.313], [-2.518, -1.454, -2.313], [-3.777, -0.727, -1.799], [-5.036, 1.454, -1.799], [-2.518, 1.454, -1.799], [-3.777, 3.634, -1.799], [-5.036, -2.907, -1.799], [-1.259, 3.634, -1.799], [-1.259, -0.727, -1.799], [-3.777, -0.727, -0.257], [-5.036, 1.454, -0.257], [-2.518, 1.454, -0.257], [-3.777, 3.634, -0.257], [-5.036, -2.907, -0.257], [-1.259, 3.634, -0.257], [-1.259, -0.727, -0.257], [-2.518, 0.0, 0.257], [-3.777, 2.18, 0.257], [-1.259, 2.18, 0.257], [-2.518, 4.361, 0.257], [-3.777, -2.18, 0.257], [-5.036, 0.0, 0.257], [-1.259, 6.541, 0.257], [-2.518, 0.0, 1.799], [-3.777, 2.18, 1.799], [-1.259, 2.18, 1.799], [-2.518, 4.361, 1.799], [-3.777, -2.18, 1.799], [-5.036, 0.0, 1.799], [-1.259, 6.541, 1.799], [-1.259, 0.727, 2.313], [-2.518, 2.907, 2.313], [-5.036, -1.454, 2.313], [-1.259, 5.088, 2.313], [-2.518, -1.454, 2.313], [-3.777, 0.727, 2.313], [-5.036, 2.907, 2.313], [-1.265, 0.733, 3.848], [-2.516, 2.908, 3.852], [-5.035, -1.449, 3.853], [-1.261, 5.09, 3.864], [-2.523, -1.45, 3.852], [-3.779, 0.732, 3.847], [-5.039, 2.902, 3.852], [-5.043, -2.907, 4.35], [-3.78, -0.709, 4.365], [-5.033, 1.448, 4.37], [-3.774, 3.633, 4.351], [-2.522, 1.455, 4.364], [-1.267, -0.724, 4.365], [-1.257, 3.635, 4.376], [-5.036, -2.906, 5.873], [-3.776, -0.705, 5.904], [-3.772, 3.635, 5.882], [-5.032, 1.446, 5.91], [-2.521, 1.456, 5.908], [-1.255, -0.725, 5.915], [-1.255, 3.635, 5.938], [-3.78, -2.161, 6.346], [-5.019, -4.356, 6.387], [-3.781, 2.187, 6.409], [-1.261, 2.166, 6.426], [-2.514, 4.35, 6.435], [-2.518, 0.008, 6.439], [-5.03, 0.004, 6.468], [-3.794, -2.154, 7.812], [-5.014, -4.342, 7.893], [-3.793, 2.199, 7.946], [-1.265, 2.144, 7.987], [-2.525, 4.339, 8.005], [-2.526, -0.011, 8.017], [-5.049, 0.015, 8.108], [-5.035, 3.011, 8.377], [-2.568, -1.502, 8.424], [-1.217, 0.641, 8.459], [-5.037, -1.491, 8.475], [-1.289, 5.142, 8.509], [-2.537, 2.823, 8.522], [-3.775, 0.784, 8.576], [-2.726, -1.85, 9.822], [-3.783, -2.836, 9.86], [-4.921, -1.896, 9.883], [-0.976, 0.246, 9.896], [-1.435, 5.534, 9.92], [-2.649, 2.351, 9.988], [-3.621, 1.228, 10.032], [-5.235, 2.096, 11.167], [-1.124, 1.8, 11.187], [-1.86, -0.911, 11.189], [-3.056, 3.227, 11.92], [-3.322, 0.617, 12.353], [-4.165, -1.951, 12.476], [-0.947, 4.565, 12.55], [-0.694, 0.359, 13.242], [-4.442, 2.192, 13.817], [-2.284, -1.628, 13.843], [-1.632, 2.743, 13.846], [-4.454, -0.359, 14.567], [-2.275, 0.894, 15.229], [-4.456, -2.891, 15.245], [-1.605, 5.266, 15.257], [-3.2, 3.271, 15.935], [-0.685, 2.898, 16.621], [-2.868, -0.91, 16.619], [-4.763, 1.282, 16.624], [-0.684, 0.37, 17.31], [-3.518, -2.704, 18.022], [-1.93, 4.36, 17.987], [-2.889, 1.616, 18.001], [-4.453, -0.365, 18.679]]}, "structure_relaxed_in_r2scan": {"lattice_angstrom": [[-1.259, 6.541, 0.0], [-5.035, -4.361, 0.0], [1.519, -0.881, 35.331]], "species": ["V", "V", "V", "Rh", "V", "V", "V", "Rh", "V", "V", "V", "N", "N", "N", "N", "N", "N", "N", "C", "C", "C", "C", "C", "C", "C", "C", "C", "C", "C", "C", "C", "C", "C", "C", "C", "C", "C", "C", "C", "C", "C", "C", "C", "C", "C", "C", "C", "C", "C", "C", "C", "C", "C", "C", "C", "C", "C", "C", "C", "C", "C", "C", "C", "C", "C", "C", "C", "C", "C", "C", "C", "C", "C", "C", "C", "C", "C", "C", "C", "C", "C", "C", "C", "C", "C", "C", "C", "C", "C", "C", "C", "C", "C", "C", "C", "C", "C", "C", "C", "C", "C", "C", "C", "C", "C", "C", "C", "C", "C", "C", "C", "C", "C", "C", "C", "C", "C", "C", "C", "C", "C", "C", "C", "C", "C", "C", "C", "C", "C", "C", "C", "C", "C", "C", "C", "C", "C", "C", "C", "C", "C", "C", "C", "C", "C", "C", "C", "C", "C", "C", "C", "C", "C", "C", "C", "C", "C", "C", "N", "N", "N", "N", "N", "N", "N", "V", "V", "V", "Rh", "V", "V", "V", "Rh", "V", "V", "V", "Rh", "V", "V", "V", "Rh", "V", "V", "V", "Rh", "V", "V", "V", "Rh"], "cartesian_positions_angstrom": [[-0.503, 0.605, -15.884], [-3.424, 0.019, -15.819], [-2.446, 2.785, -15.803], [-3.354, -2.514, -15.131], [-2.334, 5.276, -14.551], [-4.732, 1.519, -14.285], [-5.598, -1.066, -14.316], [-2.128, 1.091, -14.028], [-4.869, -3.312, -13.131], [-3.488, -0.88, -13.04], [-2.975, 3.422, -12.86], [-1.007, 2.709, -12.038], [-2.343, 5.033, -11.992], [-5.113, -0.515, -11.968], [-3.568, -2.47, -11.997], [-2.81, 0.564, -11.98], [-1.516, 6.123, -11.953], [-3.608, 1.768, -11.969], [-1.223, 2.259, -10.574], [-2.511, 4.475, -10.541], [-3.734, -2.232, -10.568], [-2.561, 0.106, -10.551], [-1.287, 6.486, -10.536], [-5.047, -0.068, -10.524], [-3.777, 2.124, -10.539], [-1.262, 0.764, -10.068], [-2.518, 2.935, -10.073], [-2.529, -1.412, -10.057], [-5.032, 2.868, -10.064], [-5.016, -1.48, -9.984], [-1.254, 5.077, -9.964], [-3.803, 0.719, -9.973], [-2.517, 2.924, -8.499], [-1.26, 0.745, -8.498], [-2.525, -1.434, -8.492], [-5.035, 2.886, -8.495], [-5.024, -1.473, -8.463], [-3.792, 0.716, -8.456], [-1.255, 5.08, -8.451], [-3.779, 3.638, -7.99], [-2.522, 1.459, -7.979], [-1.263, -0.718, -7.973], [-5.03, -2.92, -7.966], [-1.256, 3.627, -7.958], [-3.778, -0.732, -7.948], [-5.036, 1.45, -7.944], [-3.778, 3.637, -6.435], [-2.52, 1.458, -6.43], [-1.261, 3.627, -6.421], [-1.264, -0.723, -6.426], [-5.037, -2.916, -6.423], [-3.779, -0.73, -6.415], [-5.036, 1.454, -6.413], [-2.519, 4.36, -5.914], [-3.776, 2.184, -5.912], [-2.521, 0.002, -5.911], [-1.26, 2.176, -5.908], [-3.778, -2.185, -5.912], [-5.038, -0.002, -5.905], [-5.037, -4.365, -5.906], [-3.777, 2.185, -4.369], [-1.257, 2.181, -4.366], [-2.52, 4.364, -4.37], [-2.518, 0.001, -4.368], [-6.295, 2.18, -4.366], [-5.035, 0.001, -4.366], [-3.776, -2.18, -4.371], [-5.033, -1.453, -3.854], [-1.259, 5.087, -3.854], [-3.775, 0.729, -3.855], [-5.036, 2.91, -3.854], [-1.259, 0.727, -3.853], [-2.518, 2.909, -3.856], [-2.519, -1.454, -3.854], [-5.036, -1.454, -2.313], [-1.259, 5.088, -2.313], [-3.777, 0.727, -2.313], [-5.036, 2.907, -2.313], [-1.259, 0.727, -2.313], [-2.518, 2.907, -2.313], [-2.518, -1.454, -2.313], [-3.777, -0.727, -1.799], [-5.036, 1.454, -1.799], [-2.518, 1.454, -1.799], [-3.777, 3.634, -1.799], [-5.036, -2.907, -1.799], [-1.259, 3.634, -1.799], [-1.259, -0.727, -1.799], [-3.777, -0.727, -0.257], [-5.036, 1.454, -0.257], [-2.518, 1.454, -0.257], [-3.777, 3.634, -0.257], [-5.036, -2.907, -0.257], [-1.259, 3.634, -0.257], [-1.259, -0.727, -0.257], [-2.518, 0.0, 0.257], [-3.777, 2.18, 0.257], [-1.259, 2.18, 0.257], [-2.518, 4.361, 0.257], [-3.777, -2.18, 0.257], [-5.036, 0.0, 0.257], [-1.259, 6.541, 0.257], [-2.518, 0.0, 1.799], [-3.777, 2.18, 1.799], [-1.259, 2.18, 1.799], [-2.518, 4.361, 1.799], [-3.777, -2.18, 1.799], [-5.036, 0.0, 1.799], [-1.259, 6.541, 1.799], [-1.259, 0.727, 2.313], [-2.518, 2.907, 2.313], [-5.036, -1.454, 2.313], [-1.259, 5.088, 2.313], [-2.518, -1.454, 2.313], [-3.777, 0.727, 2.313], [-5.036, 2.907, 2.313], [-1.262, 0.724, 3.852], [-2.512, 2.907, 3.857], [-5.037, -1.448, 3.852], [-1.258, 5.084, 3.859], [-2.518, -1.452, 3.856], [-3.776, 0.728, 3.849], [-5.036, 2.908, 3.855], [-5.043, -2.904, 4.354], [-3.781, -0.715, 4.365], [-5.032, 1.448, 4.367], [-3.767, 3.633, 4.363], [-2.518, 1.452, 4.368], [-1.259, -0.731, 4.374], [-1.254, 3.634, 4.379], [-5.04, -2.91, 5.878], [-3.781, -0.716, 5.905], [-3.768, 3.629, 5.897], [-5.031, 1.444, 5.912], [-2.519, 1.444, 5.915], [-1.258, -0.734, 5.924], [-1.252, 3.625, 5.939], [-3.781, -2.171, 6.354], [-5.021, -4.359, 6.398], [-3.778, 2.178, 6.423], [-1.26, 2.16, 6.432], [-2.504, 4.343, 6.448], [-2.528, -0.007, 6.443], [-5.033, 0.001, 6.476], [-3.784, -2.159, 7.823], [-5.012, -4.344, 7.907], [-3.782, 2.204, 7.961], [-1.26, 2.132, 7.991], [-2.51, 4.337, 8.022], [-2.526, -0.023, 8.01], [-5.029, 0.009, 8.126], [-5.029, 3.013, 8.409], [-2.555, -1.511, 8.45], [-1.233, 0.63, 8.474], [-5.027, -1.516, 8.492], [-1.269, 5.145, 8.526], [-2.519, 2.822, 8.536], [-3.755, 0.784, 8.583], [-2.706, -1.878, 9.847], [-3.77, -2.874, 9.865], [-4.88, -1.944, 9.885], [-1.032, 0.224, 9.886], [-1.383, 5.61, 9.922], [-2.628, 2.331, 9.995], [-3.607, 1.229, 10.019], [-5.092, 1.918, 11.263], [-1.076, 1.747, 11.228], [-1.704, -1.06, 11.225], [-2.967, 3.136, 12.009], [-3.212, 0.519, 12.501], [-4.074, -2.104, 12.598], [-0.823, 4.452, 12.722], [-0.61, 0.257, 13.295], [-4.33, 2.094, 13.949], [-2.161, -1.724, 13.974], [-1.515, 2.616, 13.993], [-4.333, -0.472, 14.699], [-2.163, 0.797, 15.35], [-4.357, -3.013, 15.341], [-1.518, 5.15, 15.367], [-3.096, 3.166, 16.076], [-0.574, 2.798, 16.759], [-2.768, -1.01, 16.743], [-4.656, 1.171, 16.726], [-0.577, 0.264, 17.418], [-3.413, -2.813, 18.159], [-1.844, 4.264, 18.115], [-2.777, 1.505, 18.148], [-4.347, -0.473, 18.788]]}}, {"contact_face": "(111)", "contact_strains_percent": [-0.8, -0.8], "area_angstrom2": 38.4, "formula": "C140N14Rh8V27", "electron_barrier_eV": 3.08, "hole_barrier_eV": 2.22, "interface_energy_J_per_m2": 4.26, "rough_electron_barriers_at_the_semiconductors_upper_and_lower_faces_from_the_field_in_its_middle_eV": [2.9, 3.26], "k_mesh": [6, 6, 1], "largest_force_eV_per_angstrom": 0.235, "relaxation_settled": true, "thickest_mixed_layer_angstrom": 0.0, "contact_atoms": 35, "contact_atoms_over_3.6_angstrom_from_the_semiconductors": 27, "structure_from_the_learned_potential": {"lattice_angstrom": [[-1.259, 6.541, 0.0], [-5.035, -4.361, 0.0], [1.495, -1.467, 35.04]], "species": ["Rh", "V", "V", "V", "Rh", "V", "V", "V", "N", "N", "N", "N", "N", "N", "N", "C", "C", "C", "C", "C", "C", "C", "C", "C", "C", "C", "C", "C", "C", "C", "C", "C", "C", "C", "C", "C", "C", "C", "C", "C", "C", "C", "C", "C", "C", "C", "C", "C", "C", "C", "C", "C", "C", "C", "C", "C", "C", "C", "C", "C", "C", "C", "C", "C", "C", "C", "C", "C", "C", "C", "C", "C", "C", "C", "C", "C", "C", "C", "C", "C", "C", "C", "C", "C", "C", "C", "C", "C", "C", "C", "C", "C", "C", "C", "C", "C", "C", "C", "C", "C", "C", "C", "C", "C", "C", "C", "C", "C", "C", "C", "C", "C", "C", "C", "C", "C", "C", "C", "C", "C", "C", "C", "C", "C", "C", "C", "C", "C", "C", "C", "C", "C", "C", "C", "C", "C", "C", "C", "C", "C", "C", "C", "C", "C", "C", "C", "C", "C", "C", "C", "C", "C", "C", "C", "C", "N", "N", "N", "N", "N", "N", "N", "V", "V", "V", "Rh", "V", "V", "V", "Rh", "V", "V", "V", "Rh", "V", "V", "V", "Rh", "V", "V", "V", "Rh", "V", "V", "V", "Rh", "V", "V", "V"], "cartesian_positions_angstrom": [[-4.958, 0.011, -15.162], [-2.537, 4.772, -14.313], [-3.325, 2.07, -14.272], [-4.034, -2.469, -14.261], [-1.224, 0.729, -13.324], [-5.188, 1.573, -13.091], [-1.15, 3.413, -13.075], [-3.519, -0.608, -13.031], [-3.728, -2.125, -12.09], [-3.894, 2.252, -12.078], [-4.974, 0.002, -11.977], [-2.239, 4.732, -11.969], [-1.242, 2.18, -11.899], [-1.574, 6.067, -11.882], [-2.535, 0.139, -11.871], [-3.77, -2.195, -10.63], [-3.782, 2.204, -10.621], [-2.492, 4.399, -10.535], [-5.021, -0.003, -10.524], [-1.254, 2.155, -10.505], [-1.321, 6.476, -10.486], [-2.508, 0.042, -10.482], [-5.053, 2.896, -10.092], [-2.525, 2.921, -10.063], [-2.516, -1.45, -10.033], [-5.022, -1.462, -10.031], [-3.784, 0.745, -10.013], [-1.263, 0.722, -9.943], [-1.253, 5.07, -9.931], [-5.038, 2.905, -8.504], [-2.524, 2.913, -8.493], [-2.523, -1.454, -8.48], [-5.025, -1.457, -8.483], [-3.782, 0.744, -8.473], [-1.258, 0.731, -8.436], [-1.252, 5.076, -8.435], [-3.78, 3.634, -7.976], [-3.778, -0.722, -7.964], [-2.525, 1.462, -7.953], [-1.259, 3.626, -7.956], [-5.036, 1.46, -7.953], [-5.024, -2.907, -7.958], [-1.26, -0.731, -7.945], [-3.78, 3.635, -6.422], [-2.519, 1.458, -6.414], [-3.774, -0.726, -6.42], [-5.032, 1.456, -6.414], [-1.257, 3.628, -6.417], [-5.036, -2.906, -6.417], [-1.26, -0.725, -6.411], [-5.033, -0.003, -5.907], [-3.78, -2.18, -5.907], [-2.517, 4.36, -5.909], [-2.52, 0.002, -5.904], [-1.26, 2.182, -5.9], [-3.776, 2.183, -5.902], [0.004, 0.002, -5.902], [-2.519, -0.001, -4.366], [-5.032, 0.002, -4.366], [-2.52, 4.362, -4.369], [-3.775, -2.184, -4.366], [-1.256, 2.18, -4.362], [-5.037, -4.364, -4.363], [-3.773, 2.189, -4.363], [-5.032, -1.452, -3.856], [-1.259, 5.083, -3.854], [-3.774, 0.731, -3.856], [-5.037, 2.905, -3.852], [-1.26, 0.726, -3.854], [-2.512, 2.912, -3.852], [-2.52, -1.455, -3.855], [-5.036, -1.454, -2.313], [-1.259, 5.088, -2.313], [-3.777, 0.727, -2.313], [-5.036, 2.907, -2.313], [-1.259, 0.727, -2.313], [-2.518, 2.907, -2.313], [-2.518, -1.454, -2.313], [-3.777, -0.727, -1.799], [-5.036, 1.454, -1.799], [-2.518, 1.454, -1.799], [-3.777, 3.634, -1.799], [-5.036, -2.907, -1.799], [-1.259, 3.634, -1.799], [-1.259, -0.727, -1.799], [-3.777, -0.727, -0.257], [-5.036, 1.454, -0.257], [-2.518, 1.454, -0.257], [-3.777, 3.634, -0.257], [-5.036, -2.907, -0.257], [-1.259, 3.634, -0.257], [-1.259, -0.727, -0.257], [-2.518, 0.0, 0.257], [-3.777, 2.18, 0.257], [-1.259, 2.18, 0.257], [-2.518, 4.361, 0.257], [-3.777, -2.18, 0.257], [-5.036, 0.0, 0.257], [-1.259, 6.541, 0.257], [-2.518, 0.0, 1.799], [-3.777, 2.18, 1.799], [-1.259, 2.18, 1.799], [-2.518, 4.361, 1.799], [-3.777, -2.18, 1.799], [-5.036, 0.0, 1.799], [-1.259, 6.541, 1.799], [-1.259, 0.727, 2.313], [-2.518, 2.907, 2.313], [-5.036, -1.454, 2.313], [-1.259, 5.088, 2.313], [-2.518, -1.454, 2.313], [-3.777, 0.727, 2.313], [-5.036, 2.907, 2.313], [-1.254, 0.732, 3.85], [-2.518, 2.914, 3.862], [-5.039, -1.456, 3.849], [-1.255, 5.088, 3.852], [-2.524, -1.452, 3.852], [-3.774, 0.725, 3.856], [-5.03, 2.906, 3.86], [-1.257, -0.728, 4.349], [-2.517, 1.46, 4.361], [-5.026, -2.902, 4.365], [-3.789, -0.737, 4.368], [-5.029, 1.45, 4.371], [-3.781, 3.644, 4.375], [-1.254, 3.637, 4.371], [-1.25, -0.731, 5.87], [-2.513, 1.454, 5.892], [-3.783, -0.74, 5.91], [-5.026, -2.906, 5.908], [-5.024, 1.453, 5.92], [-1.255, 3.627, 5.918], [-3.766, 3.634, 5.934], [-2.518, -0.017, 6.354], [-0.005, 0.006, 6.393], [-1.254, 2.166, 6.414], [-2.5, 4.374, 6.426], [-3.759, 2.188, 6.435], [-5.028, -0.011, 6.436], [-3.776, -2.189, 6.471], [-2.531, -0.028, 7.832], [-0.012, 0.012, 7.906], [-1.288, 2.166, 7.953], [-2.485, 4.39, 7.98], [-3.753, 2.195, 7.994], [-5.012, -0.006, 8.012], [-3.792, -2.191, 8.129], [-1.34, 0.679, 8.39], [-3.695, 0.729, 8.433], [-1.196, 5.158, 8.447], [-2.492, -1.432, 8.493], [-2.452, 2.964, 8.514], [-5.047, 2.846, 8.514], [-5.117, -1.48, 8.588], [-3.295, 0.805, 9.837], [-6.013, 1.17, 9.87], [-5.296, 2.443, 9.907], [-2.26, -1.134, 9.916], [-1.946, 0.349, 9.914], [-2.017, 3.123, 9.956], [-0.612, 2.746, 10.044], [-2.206, 4.699, 11.172], [-5.225, -3.27, 11.194], [-4.563, 0.883, 11.202], [-3.352, -1.469, 11.802], [-0.915, 3.221, 12.436], [-3.776, 2.713, 12.48], [-1.93, 0.568, 12.544], [-6.031, 1.457, 13.24], [-3.781, 0.145, 13.796], [-4.728, -2.52, 13.803], [-3.187, 4.496, 13.816], [-2.219, 2.176, 14.543], [-5.708, -0.202, 15.227], [-4.717, 2.516, 15.232], [-1.279, -0.17, 15.251], [-3.48, -1.466, 15.915], [-2.534, 3.818, 16.612], [-3.49, 1.076, 16.602], [-0.64, 1.626, 16.615], [-5.999, 1.446, 17.295], [-4.389, 3.417, 17.968], [-2.221, -0.33, 17.966], [-5.083, -0.938, 17.967], [-2.228, 2.168, 18.709], [-5.036, -3.51, 19.421], [-2.18, 4.75, 19.413], [-4.492, 0.917, 19.417]]}, "structure_relaxed_in_r2scan": {"lattice_angstrom": [[-1.259, 6.541, 0.0], [-5.035, -4.361, 0.0], [1.533, -1.426, 35.267]], "species": ["Rh", "V", "V", "V", "Rh", "V", "V", "V", "N", "N", "N", "N", "N", "N", "N", "C", "C", "C", "C", "C", "C", "C", "C", "C", "C", "C", "C", "C", "C", "C", "C", "C", "C", "C", "C", "C", "C", "C", "C", "C", "C", "C", "C", "C", "C", "C", "C", "C", "C", "C", "C", "C", "C", "C", "C", "C", "C", "C", "C", "C", "C", "C", "C", "C", "C", "C", "C", "C", "C", "C", "C", "C", "C", "C", "C", "C", "C", "C", "C", "C", "C", "C", "C", "C", "C", "C", "C", "C", "C", "C", "C", "C", "C", "C", "C", "C", "C", "C", "C", "C", "C", "C", "C", "C", "C", "C", "C", "C", "C", "C", "C", "C", "C", "C", "C", "C", "C", "C", "C", "C", "C", "C", "C", "C", "C", "C", "C", "C", "C", "C", "C", "C", "C", "C", "C", "C", "C", "C", "C", "C", "C", "C", "C", "C", "C", "C", "C", "C", "C", "C", "C", "C", "C", "C", "C", "N", "N", "N", "N", "N", "N", "N", "V", "V", "V", "Rh", "V", "V", "V", "Rh", "V", "V", "V", "Rh", "V", "V", "V", "Rh", "V", "V", "V", "Rh", "V", "V", "V", "Rh", "V", "V", "V"], "cartesian_positions_angstrom": [[-4.893, 0.029, -15.171], [-2.511, 4.783, -14.376], [-3.23, 2.125, -14.402], [-3.969, -2.494, -14.356], [-1.136, 0.723, -13.429], [-5.122, 1.616, -13.049], [-1.124, 3.402, -13.071], [-3.458, -0.635, -13.014], [-3.749, -2.117, -12.094], [-3.893, 2.247, -12.038], [-4.956, 0.014, -11.985], [-2.236, 4.745, -11.991], [-1.268, 2.176, -11.909], [-1.571, 6.054, -11.91], [-2.527, 0.138, -11.87], [-3.78, -2.193, -10.633], [-3.775, 2.195, -10.605], [-2.49, 4.397, -10.55], [-5.012, -0.002, -10.539], [-1.253, 2.157, -10.52], [-1.317, 6.471, -10.508], [-2.51, 0.032, -10.489], [-5.054, 2.896, -10.094], [-2.522, 2.921, -10.062], [-2.514, -1.459, -10.041], [-5.021, -1.458, -10.035], [-3.777, 0.742, -10.006], [-1.26, 0.718, -9.966], [-1.25, 5.064, -9.953], [-5.045, 2.903, -8.506], [-2.526, 2.914, -8.496], [-2.522, -1.456, -8.49], [-5.028, -1.457, -8.486], [-3.78, 0.737, -8.474], [-1.254, 0.725, -8.455], [-1.253, 5.078, -8.449], [-3.785, 3.634, -7.983], [-3.776, -0.727, -7.971], [-2.518, 1.458, -7.965], [-1.26, 3.628, -7.966], [-5.034, 1.455, -7.96], [-5.03, -2.907, -7.964], [-1.26, -0.732, -7.952], [-3.779, 3.632, -6.431], [-2.523, 1.458, -6.424], [-3.778, -0.726, -6.427], [-5.035, 1.458, -6.422], [-1.258, 3.626, -6.426], [-5.033, -2.904, -6.422], [-1.26, -0.731, -6.417], [-5.036, -0.0, -5.914], [-3.774, -2.18, -5.911], [-2.518, 4.356, -5.912], [-2.519, -0.0, -5.912], [-1.261, 2.178, -5.908], [-3.778, 2.183, -5.907], [0.001, 0.003, -5.909], [-2.522, 0.001, -4.37], [-5.036, -0.0, -4.371], [-2.519, 4.359, -4.369], [-3.775, -2.179, -4.369], [-1.258, 2.178, -4.367], [-5.038, -4.36, -4.369], [-3.778, 2.183, -4.366], [-5.035, -1.454, -3.854], [-1.259, 5.088, -3.856], [-3.778, 0.728, -3.854], [-5.038, 2.908, -3.854], [-1.261, 0.725, -3.853], [-2.517, 2.906, -3.854], [-2.517, -1.453, -3.855], [-5.036, -1.454, -2.313], [-1.259, 5.088, -2.313], [-3.777, 0.727, -2.313], [-5.036, 2.907, -2.313], [-1.259, 0.727, -2.313], [-2.518, 2.907, -2.313], [-2.518, -1.454, -2.313], [-3.777, -0.727, -1.799], [-5.036, 1.454, -1.799], [-2.518, 1.454, -1.799], [-3.777, 3.634, -1.799], [-5.036, -2.907, -1.799], [-1.259, 3.634, -1.799], [-1.259, -0.727, -1.799], [-3.777, -0.727, -0.257], [-5.036, 1.454, -0.257], [-2.518, 1.454, -0.257], [-3.777, 3.634, -0.257], [-5.036, -2.907, -0.257], [-1.259, 3.634, -0.257], [-1.259, -0.727, -0.257], [-2.518, 0.0, 0.257], [-3.777, 2.18, 0.257], [-1.259, 2.18, 0.257], [-2.518, 4.361, 0.257], [-3.777, -2.18, 0.257], [-5.036, 0.0, 0.257], [-1.259, 6.541, 0.257], [-2.518, 0.0, 1.799], [-3.777, 2.18, 1.799], [-1.259, 2.18, 1.799], [-2.518, 4.361, 1.799], [-3.777, -2.18, 1.799], [-5.036, 0.0, 1.799], [-1.259, 6.541, 1.799], [-1.259, 0.727, 2.313], [-2.518, 2.907, 2.313], [-5.036, -1.454, 2.313], [-1.259, 5.088, 2.313], [-2.518, -1.454, 2.313], [-3.777, 0.727, 2.313], [-5.036, 2.907, 2.313], [-1.26, 0.727, 3.854], [-2.523, 2.91, 3.857], [-5.036, -1.455, 3.85], [-1.259, 5.086, 3.852], [-2.521, -1.456, 3.851], [-3.78, 0.725, 3.856], [-5.036, 2.909, 3.858], [-1.259, -0.732, 4.356], [-2.522, 1.458, 4.363], [-5.033, -2.903, 4.369], [-3.783, -0.737, 4.367], [-5.034, 1.453, 4.372], [-3.782, 3.638, 4.379], [-1.259, 3.632, 4.367], [-1.252, -0.728, 5.88], [-2.517, 1.455, 5.896], [-3.78, -0.743, 5.91], [-5.032, -2.904, 5.913], [-5.025, 1.451, 5.922], [-1.248, 3.632, 5.914], [-3.767, 3.639, 5.938], [-2.52, -0.014, 6.363], [-0.003, 0.006, 6.397], [-1.259, 2.172, 6.419], [-2.498, 4.373, 6.428], [-3.764, 2.193, 6.442], [-5.019, -0.013, 6.444], [-3.778, -2.191, 6.473], [-2.532, -0.023, 7.844], [-0.02, 0.004, 7.908], [-1.282, 2.158, 7.952], [-2.489, 4.389, 7.981], [-3.758, 2.193, 8.005], [-5.012, -0.005, 8.01], [-3.799, -2.194, 8.128], [-1.343, 0.667, 8.427], [-3.698, 0.728, 8.458], [-1.192, 5.145, 8.459], [-2.493, -1.426, 8.501], [-2.451, 2.957, 8.507], [-5.068, 2.843, 8.521], [-5.112, -1.475, 8.574], [-3.278, 0.821, 9.857], [-5.976, 1.141, 9.864], [-5.383, 2.459, 9.912], [-2.246, -1.116, 9.926], [-1.933, 0.355, 9.916], [-1.985, 3.129, 9.935], [-0.616, 2.757, 10.004], [-2.184, 4.683, 11.18], [-5.048, -3.032, 11.289], [-4.511, 1.074, 11.27], [-3.233, -1.382, 11.935], [-0.793, 3.292, 12.604], [-3.599, 2.802, 12.688], [-1.777, 0.676, 12.676], [-5.936, 1.537, 13.28], [-3.68, 0.245, 13.932], [-4.58, -2.479, 13.986], [-3.029, 4.608, 13.994], [-2.088, 2.237, 14.699], [-5.577, -0.121, 15.351], [-4.629, 2.597, 15.362], [-1.159, -0.126, 15.392], [-3.365, -1.394, 16.072], [-2.416, 3.877, 16.758], [-3.364, 1.148, 16.753], [-0.534, 1.703, 16.751], [-5.874, 1.506, 17.444], [-4.268, 3.492, 18.125], [-2.084, -0.258, 18.132], [-4.965, -0.856, 18.13], [-2.106, 2.241, 18.825], [-4.897, -3.409, 19.531], [-2.122, 4.829, 19.572], [-4.355, 0.945, 19.575]]}}], "notes_on_the_results": {"notes": ["the search could add or remove atoms at the chemical potentials given, as if from a reservoir, and the interface energy includes what that gained; had the two crystals been their only source, with pure elements left over, the same cells would give 4.43 J/m², or less if those elements reacted in turn"]}, "run_times": ["structure search with the learned potential PET-MAD, 2 runs (189 atoms): 934 to 1,265 s each on 16 vCPUs (AMD EPYC, Intel Xeon).", "r²SCAN relaxation in our DFT code, 2 runs (189 atoms): 300 to 589 s each on 16 vCPUs (Intel Xeon).", "r²SCAN single point in our DFT code, 2 runs (189 atoms): 1,816 to 2,274 s each on 16 vCPUs (Intel Xeon)."]}